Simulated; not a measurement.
{"formula": "La2In2Ge", "space_group": "Cmcm", "property": "orbital make-up of the electronic states", "method": {"name": "r²SCAN, with Löwdin's projections of the states", "program": "our DFT code", "known_error": "In our tests on 61 crystals, our DFT code and VASP agreed within 0.05 eV on a centre and 1 point on a share nine times in ten, but another choice of orbitals often changes a share by 10 to 60% of itself, and typically moves a centre by 0.1 eV, or by 0.3 for an early metal's d and 0.7 for a metal's p."}, "notes": ["Our DFT code projects the states on free atoms' orbitals, made orthogonal by Löwdin's method, and our own script averages over energy, so counts and shares are approximate.", "A shell's centre is the mean energy of the middle 80% of its filled states, over all its element's atoms, and its marks are the means around their 10% and 90% points. Its count includes its share of the bonds, so a formally empty shell has one too.", "Energies are from the Fermi level, and states are counted down to −12 eV, or −17 for La 5d, In 5s, In 5p, Ge 4s and Ge 4p. A shell may have gaps between its marks, so its centre is a mean and needn't be a level. Weight in a distant band can pull a mark far out, and the centre too.", "Densities of states are of both spins, and are converged to about 5%, except beside narrow peaks and in dips. Those at the Fermi level are averaged over about 0.1 eV, so beside a steep edge they take in its tail.", "The rest of the states lies in shells that aren't named, such as most elements' outer s, or in no orbital, as between the atoms. Most metals' empty p shells aren't projected on, so their neighbours' counts and shares take in part of that weight.", "The d shell of La is wide enough to take in part of the neighbours' states, so its weight in the filled states and at the Fermi level can be too high.", "The f shell of La is empty in the free atom, so its count is mixed in from other states, and its weight in the filled states and at the Fermi level depends much on the projection.", "These states are calculated without spin–orbit coupling, which would split In 5p."], "caution": "The crystal's structure or ground state is in some doubt; see the notes after the results.", "structure": {"cell": {"a": 4.263, "b": 28.353, "c": 4.756}, "sites": [["La", "4c", 0, 0.0773, 0.25], ["La", "4c", 0, 0.7057, 0.25], ["In", "4c", 0, 0.3771, 0.25], ["In", "4c", 0, 0.4753, 0.25], ["Ge", "4c", 0, 0.8176, 0.25]], "relaxed_in": "r²SCAN", "starting_structure": "a calculated one from the Open Quantum Materials Database"}, "values": {"filled_shells": {"La 5d": {"electrons_per_atom": 2.1, "centre_eV": -1.7, "lower_mark_eV": -6.1, "upper_mark_eV": -0.3}, "La 4f": {"electrons_per_atom": 0.1, "centre_eV": -1.4, "lower_mark_eV": -4.2, "upper_mark_eV": -0.2}, "In 5s": {"electrons_per_atom": 1.0, "centre_eV": -6.08, "lower_mark_eV": -8.6, "upper_mark_eV": -3.2}, "In 5p": {"electrons_per_atom": 2.1, "centre_eV": -2.44, "lower_mark_eV": -6.9, "upper_mark_eV": -0.6}, "Ge 4s": {"electrons_per_atom": 1.3, "centre_eV": -8.37, "lower_mark_eV": -9.3, "upper_mark_eV": -4.9}, "Ge 4p": {"electrons_per_atom": 2.9, "centre_eV": -2.19, "lower_mark_eV": -4.7, "upper_mark_eV": -1.1}}, "states_at_the_fermi_level_per_eV_per_atom": 0.45, "mean_states_per_eV_per_atom_in_ranges_from_the_fermi_level": {"−1.5 to 0 eV": 0.61, "−0.3 to 0 eV": 0.47, "0 to 0.3 eV": 0.57, "0 to 1.5 eV": 0.74}, "shares_at_the_fermi_level_percent": {"La 5d": 63, "In 5p": 20, "La 4f": 6, "Ge 4p": 5, "In 5s": 2, "the rest": 4}, "states_at_the_fermi_level_per_eV_per_atom_of_its_element": {"La 5d": 0.72, "La 4f": 0.065, "In 5s": 0.021, "In 5p": 0.22, "Ge 4s": 0.005, "Ge 4p": 0.12}}, "ground_state": {"method": "r²SCAN", "program": "our DFT code", "energy_above_hull_meV_per_atom": 35, "magnetic_order": "ferromagnetic"}, "notes_on_the_results": {"notes": ["Within 1.5 eV of the Fermi level the density of states, per eV and atom and averaged over about 0.1 eV, is highest (1.92) at the upper end of that range. Within 1.5 eV of the Fermi level it is lowest (0.41) at −1.20 eV.", "The remaining notes are on the crystal's structure and ground state.", "DFT often gives a metal weak moments that the real one lacks, so this one's may not be real."]}, "run_times": {"this_property": ["Our DFT code, r²SCAN single point with density of states, 2 runs (10 atoms, 3,584-point k-mesh for the density of states, spin-polarised): 3.5 min (648 k-points) and 5.9 min (1,859 k-points) on 16 vCPUs (AMD EPYC)."]}}